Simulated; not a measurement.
{"fragment": "CH3NCH2", "formula": "C2H5N", "face": "Al₃Sc(111)", "about": "Part of a network of reactions for the thermal atomic layer deposition of Al3Sc on itself. The slab was cut from the crystal at rev-vdW-DF2's lattice (a = 4.094 Å), and is 7.3 Å thick, with its lowest 50% of atoms held and Al and Sc outermost. In rev-vdW-DF2 it had the lowest surface energy of 9 endings of 5 low-index faces that aren't polar, each in its smallest cell, at chemical potentials midway between those of the film's equilibria with its two neighbouring solids. In rev-vdW-DF2's tests of this slab with Cl, CO and an adatom, a finer k-mesh than the energies' moved an energy of adsorption by up to 0.03 eV (2.3%), a wider cell (where the site was the same) by 0.04 eV (2.8%), and more held layers by 0.11 eV (7.6%), where the percentages are of those energies' mean size.", "method": "Plane-wave PAW DFT. rev-vdW-DF2 made the structures and vibrations, from starts that learned potentials proposed, and r²SCAN+rVV10, optB88-vdW and RPBE are single points on those structures. optB88-vdW is close kin to rev-vdW-DF2, so their agreement shows little, and RPBE has no dispersion, so it binds large fragments too weakly. A star marks what is adsorbed. Each fragment is alone in its cell on a clean face, where a film that grows is crowded and rough. Energies are electronic, with no zero-point energy unless they say so. The slab is Al48Sc16, with its lowest 32 atoms held, in a cell of 1.16 nm² by 25 Å, with a dipole correction. Its k-mesh is 2×2 shifted for structures and 3×3 shifted for energies, which are extrapolated from a Gaussian smearing of 0.2 eV. Each energy had a search for lower electronic states. rev-vdW-DF2's also tested for a magnet, and the other methods have spin only where it found one. Free molecules and solids were relaxed in rev-vdW-DF2 too, in cells and meshes of their own, and each method has one cutoff for them and the slab. Atoms count as bonded within 1.22 times the sum of their covalent radii plus 0.1 Å, and hollows of different stacking aren't told apart. Wavenumbers are with the slab held still, so by the reduced mass the stretch of a bond to one of its atoms is too low, by up to about half where that atom is much the lighter.", "search": "The learned potential PET-MAD relaxed 112 starts, which were made by docking it at random sites. It then tried 64 changes to the lowest. Another learned potential relaxed 144 more starts. DFT relaxed 2 of the proposed structures.", "known_errors": ["Against 9 binding energies of H, O and small molecules on Ru, Rh and Ir, derived from measurements, the mean absolute error was 0.33 eV (29% of the mean size) in rev-vdW-DF2, 0.49 (43%) in r²SCAN+rVV10, 0.33 (29%) in optB88-vdW and 0.29 (25%) in RPBE. In rev-vdW-DF2, all of them were too strong. RPBE's error is mostly that of NH₃ and two alkanes, which it binds too weakly or not at all. In rev-vdW-DF2, 7 differences between them of over 0.2 eV (0.61 on average) were 25% off, and 100% had the right sign. So rev-vdW-DF2 missed our pass mark (0.2 eV and 25%, with differences under 50% off and 85% right in sign). Trends between faces are barely tested. No measured case had a halogen, a precursor or a large ligand, or was on Mo or a compound.", "A random 75 early fragments were searched again, about three times as hard and from another seed. In rev-vdW-DF2 that found a state over 0.1 eV lower (3% of a mean formation energy) in 6 of them, by at most 0.8 eV. The larger ones among them had had about 50 to 65 starts on PET-MAD, where later ones have 112."], "adsorption_energy_eV": {"reaction": "CH3NCH2(g) → CH3NCH2*", "rev-vdW-DF2": -2.03, "r²SCAN+rVV10": -2.21, "optB88-vdW": -2.06, "RPBE": -1.06, "range": "1.15 eV, 62% of their mean size (0.18 eV without RPBE)", "signs": "agree"}, "formation_energy_eV": {"reaction": "2 CH4(g) + NH3(g) → CH3NCH2* + 3 H2(g)", "rev-vdW-DF2": 1.08, "r²SCAN+rVV10": 1.28, "optB88-vdW": 0.99, "RPBE": 2.26, "range": "1.27 eV, 91% of their mean size (0.29 eV without RPBE)", "signs": "agree"}, "desorption": {"about": "Whole, by detailed balance with an ideal gas, assuming that every collision sticks with no barrier, on 15 sites a nm². It may react sooner. The adsorbate's atoms vibrate harmonically on a rigid slab, with imaginary modes and those under 50 cm⁻¹ raised to that, which understates the entropy of what is loosely bound.", "°C": [200, 300, 400], "rev-vdW-DF2_zero_point_change_on_adsorbing_eV": 0.02, "free_energy_of_adsorption_at_10_Pa_eV": {"rev-vdW-DF2": [-0.7, -0.43, -0.16], "r²SCAN+rVV10": [-0.88, -0.61, -0.34], "optB88-vdW": [-0.73, -0.46, -0.2], "RPBE": [0.26, 0.54, 0.8]}, "log10_rate_constant_per_s": {"rev-vdW-DF2": [-3.4, 0.3, 2.8], "r²SCAN+rVV10": [-5.3, -1.3, 1.4], "optB88-vdW": [-3.7, 0.0, 2.6], "RPBE": [6.9, 8.8, 10.0], "range": [12.2, 10.1, 8.6], "range_without_RPBE": [1.9, 1.6, 1.4]}}, "in_rev-vdW-DF2": {"bonded": "C to 1 Al and 1 Sc; N to 1 Al and 1 Sc", "bonds_to_the_slab_Å": {"C1–Al(s)": [2.13], "C1–Sc(s)": [2.39], "N4–Al(s)": [1.94], "N4–Sc(s)": [2.21]}, "own_bonds_Å": {"C1–H2": 1.12, "C1–H3": 1.11, "C1–N4": 1.46, "N4–C5": 1.47, "C5–H6": 1.1, "C5–H7": 1.1, "C5–H8": 1.1}, "bader_charge_e": -1.47, "bader_charges_e": {"C1": -0.39, "H2": -0.02, "H3": 0.03, "N4": -1.41, "C5": 0.32, "H6": -0.0, "H7": 0.0, "H8": 0.0}, "work_function_eV": {"clean": 4.43, "with_it": 4.03}, "d_band_centre_of_the_bonded_atoms_when_clean_eV": 1.95, "largest_move_of_a_slab_atom_Å": 0.24, "wavenumbers_cm-1": "124 151 170 226 257 323 345 515 532 890 1039 1074 1100 1130 1171 1391 1406 1418 1443 2780 2883 2887 2945 2969", "poses_and_their_eV_above_it_on_the_structures_mesh": [["C to 1 Al and 1 Sc; N to 1 Al and 1 Sc", 0.0], ["C to 1 Al and 1 Sc; N to 1 Al and 1 Sc", 0.08]], "structure_Å": "C1 0.00 0.00 1.64; H2 0.45 -0.88 2.16; H3 0.23 0.87 2.28; N4 -1.44 -0.18 1.43; C5 -2.18 -0.49 2.65; H6 -3.24 -0.68 2.41; H7 -2.13 0.35 3.37; H8 -1.77 -1.39 3.15; Sc(s) -0.59 -1.57 -0.06; Al(s) 0.96 0.91 -0.03; Al(s) -2.14 0.97 0.04"}, "run_times": ["a search for a fragment's poses with the learned potential PET-MAD (72 atoms): 452 s on 16 vCPUs (AMD EPYC).", "relaxations with a learned potential, and not DFT (72 atoms): 17 s on one shared H100.", "rev-vdW-DF2 relaxation of a slab, 3 runs (64 to 72 atoms): 17 to 88 s each on 16 vCPUs (AMD EPYC).", "rev-vdW-DF2 single point on a slab, with a search for lower electronic states, 3 runs (64 to 72 atoms): 14 to 204 s each on 16 vCPUs (AMD EPYC).", "r²SCAN+rVV10 single point on a slab, with a search for lower electronic states, 2 runs (64 to 72 atoms): 59 to 119 s each on 16 vCPUs (AMD EPYC).", "optB88-vdW single point on a slab, with a search for lower electronic states, 2 runs (64 to 72 atoms): 23 to 44 s each on 16 vCPUs (AMD EPYC).", "RPBE single point on a slab, with a search for lower electronic states, 2 runs (64 to 72 atoms): 12 to 36 s each on 16 vCPUs (AMD EPYC).", "rev-vdW-DF2 force constants of an adsorbate by finite differences in the DFT code, 2 runs (72 atoms): 332 to 354 s each on 16 vCPUs (AMD EPYC)."]}